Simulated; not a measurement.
{"formula": "Lu2Ru2O7", "space_group": "Fd-3m", "property": "dielectric response", "method": {"name": "PBEsol+U (U = 3.5 eV on Ru) perturbation theory, at 0 K, in its magnetic order and averaged over that order's domains", "program": "dft", "known_error": "In our tests of PBEsol on magnetic insulators, nearly all with a U, the electronic permittivity was typically 17% above the measured one (17 crystals, whose mean errors ran from 5 to 40%), and the static one typically 15% off, mostly too high, and at worst by about 43% (19, many measured at room temperature), but no tested crystal had a moment on a 4d or 5d metal."}, "notes": ["The indices and the reflectance, at normal incidence, hold well below the gap and above the vibrations, and the polarisability is by Clausius and Mossotti's relation.", "Tensors have x along a and y in the plane of a and b, and a Born tensor is that of the atom at its site's listed position, with a row for each direction of the field. An element's sites are numbered in the structure's order.", "The listed frequencies are harmonic, at Γ and transverse, with each degenerate set given once. Stability away from Γ wasn't calculated.", "The remaining notes are on the crystal's structure and ground state.", "r²SCAN can choose the wrong magnetic order, or give one to a crystal that really has none."], "caution": "Some of these results are doubtful; see the notes after them.", "structure": {"origin_choice": 2, "cell": {"a": 10.051}, "sites": [["Lu", "16c", 0, 0, 0], ["Ru", "16d", 0.5, 0.5, 0.5], ["O", "8a", 0.125, 0.125, 0.125], ["O", "48f", 0.4111, 0.125, 0.125]], "relaxed_in": "r²SCAN", "starting_structure": "a calculated one from the Materials Project"}, "values": {"static_permittivity": 21.6, "electronic_permittivity": 7.31, "ionic_permittivity": 14.3, "refractive_index": 2.7, "principal_refractive_indices": [2.703, 2.703, 2.703], "birefringence": 0.0, "reflectance_below_the_gap": 0.212, "electronic_polarisability_Å3_per_formula_unit": 20.4, "static_permittivity_tensor": [[21.6, 0, 0], [0, 21.6, 0], [0, 0, 21.6]], "electronic_permittivity_tensor": [[7.31, 0, 0], [0, 7.31, 0], [0, 0, 7.31]], "born_charges_e": [{"site": "Lu", "mean": 3.93}, {"site": "Ru", "mean": 4.78, "tensor": [[4.78, -0.73, -0.73], [-0.73, 4.78, -0.73], [-0.73, -0.73, 4.78]]}, {"site": "O1", "mean": -2.62}, {"site": "O2", "mean": -2.47, "tensor": [[-1.81, 0, 0], [0, -2.8, -1.2], [0, -1.2, -2.8]]}], "infrared_active_frequencies_cm-1": [109, 130, 246, 301, 396, 498, 591], "permittivity_that_each_adds": [7.62, 0.01, 0.55, 0.51, 2.88, 0.73, 1.97], "other_optical_frequencies_cm-1": [59, 87, 192, 224, 225, 247, 305, 331, 339, 383, 412, 443, 499, 506, 556, 593, 654, 731], "highest_polar_longitudinal_frequency_cm-1": 701}, "ground_state": {"method": "r²SCAN", "program": "dft", "energy_above_hull_meV_per_atom": 0, "magnetic_order": "antiferromagnetic", "kind_of_order_is_decided_in_this_method": false}, "notes_on_the_results": {"notes": ["In r²SCAN the gap is under 0.3 eV, so the crystal was relaxed again in PBEsol+U, with a U of 3.5 eV on Ru. These results are for that crystal, and the structure that is given is the one from which it began. The new cell is 0.9% smaller, and its gap on the k-mesh is 1.24 eV.", "The least direct gap is only 1.40 eV in PBEsol+U, whose gaps are usually too narrow, so the electronic permittivity and the figures that follow from it may be too large. In our tests r²SCAN's ε∞ was 7% above measurement in GaAs, but 29% in Cu₂O, whose band edge has d states.", "Of the 14.3 that the ions add to the mean permittivity, 7.62 comes from the vibration at 109 cm⁻¹ (kinetic energy 48% Lu, 38% Ru and 13% O), 2.88 from that at 396 cm⁻¹ (84% O and 11% Ru) and 1.97 from that at 591 cm⁻¹ (90% O and 10% Ru). The polar vibrations' mean frequency, weighted by what each adds and taken over inverse squares, is 144 cm⁻¹.", "The lowest optical vibration's kinetic energy is 100% Lu, and the highest one's 100% O.", "With so narrow a gap the electronic permittivity can be far off.", "The structure's symmetry forbids piezoelectricity.", "The remaining notes are on the crystal's structure and ground state.", "The magnetic order is undecided, since the states that were compared may fill their orbitals differently.", "In its magnetic order, a distortion shifts atoms by up to 0.02 Å, which is averaged out in the structure that is given.", "Without a U, the gap in r²SCAN of a compound with moments on an open d shell can be several times too narrow.", "The ground state leaves out spin–orbit coupling, which is strong on Ru, and can change or remove the moments, and with them the order and any gap."]}, "run_times": {"this_property": ["PBEsol+U single point, 2 runs (44 atoms, 36 k-points, spin-polarised): 96 s to 1.9 min each on 4 vCPUs (AMD EPYC).", "PBEsol+U single point (44 atoms, 72 k-points, spin-polarised): 2.6 min on 16 vCPUs (AMD EPYC).", "PBEsol+U search for the lowest filling of the orbitals (44 atoms, 4 k-points, spin-polarised, light settings): 2.2 min on 16 vCPUs (Intel Xeon).", "PBEsol+U relaxation (44 atoms, 36 k-points, spin-polarised, 6 steps): 3.1 min on 16 vCPUs (AMD EPYC).", "PBEsol+U single point with band energies, 2 runs (44 atoms, 72 k-points, spin-polarised): 3.0 min (bands at 6 k-points) and 5.0 min (bands at 29 k-points) on 16 vCPUs (AMD EPYC).", "PBEsol+U DFPT Γ-point phonons, permittivity and Born charges with their ground state (44 atoms, 75 k-points, 144-point k-mesh for the field's response in a reduced basis, spin-polarised): 5.4 h on 32 vCPUs (Intel Xeon).", "Together these used 177 vCPU-hours."]}}